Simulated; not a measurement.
{"formula": "NaPdTeO6", "space_group": "P-31c", "property": "relaxed structure and formation energy", "method": {"name": "r²SCAN", "program": "dft", "known_error": "On oxides and halides in our tests, it missed measured formation enthalpies by 0.07 eV per atom and volumes by 1% on average. Its competing phases and elements may have used any of our builds. Put on one zero, their energies agreed within 0.13 meV per atom in nine of ten, but about one magnetic run in fifty ended in another state."}, "notes": ["A learned potential took the relaxation's first steps, and DFT finished it. No distortion of lower symmetry was looked for, except any that an order of spins or orbitals brings, so the crystal may be unstable against one.", "The values with spin–orbit coupling rest on a further run, with no atom moved and the spins started along c. All the others leave it out.", "The hull is built from a list of measured and predicted phases of these elements, in the same method. Most of those were relaxed by a learned potential and then loosely by DFT, which in a few left the potential's cell as it was.", "In our tests the cohesive energies of 22 transition metals missed by 0.4 eV per atom on average, and a compound carries its elements' errors in proportion.", "The states at the Fermi level are averaged over about 0.1 eV.", "The formation energy is relative to bcc Na, fcc Pd (ferromagnetic in r²SCAN, unlike the real metal; the moments lower that metal by about 10 meV per Pd atom), trigonal Te and O₂ molecules.", "Our list of phases has no other structure of this formula, so none was compared.", "Without a U, r²SCAN can turn an insulating oxide or halide with moments into a metal.", "r²SCAN can give a metal moments that are too large, or that the real one lacks, and can choose the wrong order."], "caution": "Some of these results are doubtful; see the notes after them.", "structure": {"cell": {"a": 5.156, "c": 10.122}, "sites": [["Na", "2b", 0, 0, 0], ["Pd", "2c", "1/3", "2/3", 0.25], ["Te", "2d", "2/3", "1/3", 0.25], ["O", "12i", 0.0057, 0.3704, 0.6441]], "relaxed_in": "r²SCAN", "before_relaxation": {"source": "a calculated one from the Alexandria database", "space_group": "P-31c", "cell": {"a": 5.238, "c": 10.431}, "sites": [["Na", "2b", 0, 0, 0], ["Pd", "2c", "1/3", "2/3", 0.25], ["Te", "2d", "2/3", "1/3", 0.25], ["O", "12i", 0.0065, 0.3714, 0.6453]]}}, "values": {"formation_energy_eV_per_atom": -0.912, "energy_above_hull_meV_per_atom": 88, "cohesive_energy_eV_per_atom": 3.63, "band_gap_eV": 0.0, "states_at_fermi_level_per_eV_per_atom": 0.5, "unenhanced_sommerfeld_coefficient_mJ_per_K2_per_mol_of_atoms": 1.19, "density_g_per_cm3": 5.03, "volume_Å3_per_atom": 12.95, "magnetic_order": "ferromagnetic", "kind_of_order_is_decided_in_this_method": true, "net_moment_μB_per_formula_unit": 1.0, "formation_energy_with_spin_orbit_eV_per_atom": -0.906, "band_gap_with_spin_orbit_eV": 0.0, "states_at_fermi_level_with_spin_orbit_per_eV_per_atom": 0.51, "dimensions_of_bonding": 3, "is_polar": false, "nearest_neighbours_Å": {"Te–O": 1.94, "Pd–O": 1.98, "Na–O": 2.39}, "neighbours": {"Na": "6 O at 2.39 Å [NaO₆ octahedron, angles 87 to 93°]", "Pd": "6 O at 1.98 Å [PdO₆ octahedron, angles 80 to 94°]", "Te": "6 O at 1.94 Å [TeO₆ octahedron, angles 82 to 94°]", "O": "1 Te at 1.94 Å, 1 Pd at 1.98 Å (Te–O–Pd 99°) and 1 Na at 2.39 Å"}, "shortest_distances_of_other_pairs_Å": {"Na–Pd": 3.91}, "lowest_mixture_of_other_formulas": [{"formula": "Na2PdTeO6", "space_group": "P-31c", "share_of_atoms": 0.556, "formation_energy_eV_per_atom": -1.289, "structure_is_by_analogy": true}, {"formula": "TeO3", "space_group": "R-3c", "share_of_atoms": 0.222, "formation_energy_eV_per_atom": -0.932, "structure_is_from": "the Materials Project"}, {"formula": "PdO2", "space_group": "Pnnm", "share_of_atoms": 0.167, "formation_energy_eV_per_atom": -0.449, "structure_is_by_analogy": true}, {"formula": "O2", "space_group": "C2/m", "share_of_atoms": 0.056, "formation_energy_eV_per_atom": -0.028, "structure_is_from": "the Materials Project"}], "energy_above_that_mixture_meV_per_atom": 88}, "notes_on_the_results": {"notes": ["Through its 6 O, Na shares corners with 6 Pd and 6 Te. Through its 6 O, Pd shares edges with 3 Te, and corners with 6 Na. Through its 6 O, Te shares edges with 3 Pd, and corners with 6 Na.", "The Pd ions lie on a symmetry axis and, by a rough count from the net moment, may have their d level partly filled. Uniform strains that split it led to no clearly lower state, but no run started from a Jahn–Teller distortion that alternates from ion to ion. So r²SCAN could have missed a gap that needs such a distortion, or an order of the orbitals or charges."]}, "run_times": {"relaxation_and_ground_state": ["The learned potential PET-MAD, first guess at the structure, which DFT may not use (18 atoms): 8 s on 4 vCPUs (AMD EPYC).", "r²SCAN single point, 6 runs (18 atoms): from 11 s (108 k-points, light settings) to 29 s (108 k-points, spin-polarised, light settings) on 4 vCPUs (Intel Xeon), summing to 1.8 min.", "r²SCAN single point, 9 runs (spin-polarised): from 8 s (18 atoms, 75 k-points, light settings) to 62 s (36 atoms, 300 k-points) on 16 vCPUs (Intel Xeon), summing to 3.4 min.", "r²SCAN relaxation, 3 runs (18 atoms, spin-polarised): from 29 s (196 k-points, 6 steps) to 84 s (180 k-points, 8 steps) on 16 vCPUs (Intel Xeon), summing to 3.0 min.", "r²SCAN single point with band energies, 3 runs (18 atoms, 600 k-points, spin-polarised): from 25 s (bands at 45 k-points) to 59 s (bands at 144 k-points) on 16 vCPUs (Intel Xeon), summing to 1.8 min.", "r²SCAN single point with density of states (18 atoms, 108 k-points, 864-point k-mesh for the density of states, spin-polarised): 32 s on 16 vCPUs (Intel Xeon).", "r²SCAN+SOC single point with density of states (18 atoms, 108 k-points, 864-point k-mesh for the density of states): 68 s on 16 vCPUs (Intel Xeon).", "Together these used 2.8 vCPU-hours."]}}